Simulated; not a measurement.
{"formula": "ScFe6Si6", "space_group": "P6/mmm", "property": "magnetic ground state among collinear orders", "method": {"name": "r²SCAN", "program": "dft", "known_error": "On metals of V to Ni other than oxides and halides in our tests, it told rightly whether a magnet has a net moment or is an antiferromagnet in 82 of 96, made strong magnets' net moments 14% too large on average, and gave moments to 13 of 22 that have no magnetic order. Its competing phases and elements may have used any of our builds. Put on one zero, their energies agreed within 0.13 meV per atom in nine of ten, but about one magnetic run in fifty ended in another state."}, "notes": ["The moments are spins alone, and a site's is that within a sphere whose radius is about 0.4 of its atom's shortest bond.", "A label such as Si3 counts that element's sites, in the structure's order.", "r²SCAN puts the magnetic metals Cr, Fe and Co too low in energy beside many of their compounds, so one that has been made can seem unstable, most of all where that element is among its competing phases.", "Plain r²SCAN's moments in the antiferromagnetic metals that we tested were about right where the measured ones are large, but 1 to 2 μB too high where those are about 2 μB or less. Plain r²SCAN also gives moments, small or large, to many metals that have no magnetic order."], "caution": "Some of these results are doubtful; see the notes after them.", "structure": {"cell": {"a": 4.897, "c": 7.835}, "sites": [["Sc", "1a", 0, 0, 0], ["Fe", "6i", 0.5, 0, 0.2497], ["Si", "2c", "1/3", "2/3", 0], ["Si", "2d", "1/3", "2/3", 0.5], ["Si", "2e", 0, 0, 0.3478]], "relaxed_in": "r²SCAN", "starting_structure": "a guess, made by putting other elements into another crystal's structure, and relaxing or resizing it with learned potentials"}, "values": {"magnetic_order": "antiferromagnetic", "kind_of_order_is_decided_in_this_method": true, "net_moment_μB_per_formula_unit": 0.0, "site_moments_μB": {"Fe": [2.24, -2.24], "Si3": [0.05, -0.05]}, "list_of_orders": [{"order": "the ground state's order (spins opposed in none of the Fe–Fe pairs at 2.45 Å, all at 3.91 Å and all at 3.94 Å)", "energy_meV_per_magnetic_atom": -33}, {"order": "spins opposed in none of the Fe–Fe pairs at 2.45 Å, all at 3.91 Å and none at 3.94 Å", "energy_meV_per_magnetic_atom": -3.4}, {"order": "parallel spins", "energy_meV_per_magnetic_atom": 0}, {"order": "spins opposed in none of the Fe–Fe pairs at 2.45 Å, none at 3.91 Å and all at 3.94 Å", "energy_meV_per_magnetic_atom": 2.6}]}, "ground_state": {"method": "r²SCAN", "program": "dft", "energy_above_hull_meV_per_atom": 5}, "notes_on_the_results": {"notes": ["By their coarse meshes of k-points, the list's energies can be several meV off.", "Spins are parallel out to 2.45 Å, and opposed in all of the Fe–Fe pairs at 3.92 Å and in none at 4.24 Å. The spins form alternating (001) layers, 3.9 Å apart.", "This is the lowest state found from 19 collinear starts. The list's distances and energies, per Fe, are from rougher runs with fewer k-points, on the structure relaxed from parallel spins. With the two compared states relaxed and with the full k-points, this state lies 32 meV per Fe below parallel spins. The list leaves out further states, from +101 up."]}}